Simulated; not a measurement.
{"formula": "GeO", "space_group": "P2_12_12_1", "property": "spin–orbit splittings at the band edges", "method": {"name": "r²SCAN with spin–orbit coupling", "program": "dft", "known_error": "In our tests on 11 semiconductors with no atom heavier than tellurium, r²SCAN's split-off energies were typically 5% under the measured ones (in Carrier and Wei, arXiv:cond-mat/0403409), while its gaps are usually too narrow, and its spin splittings have had only one test against measurement (Sakano et al., arXiv:1205.3005)."}, "notes": ["The bands, and so the gap, were made self-consistent with spin–orbit coupling, with no atom moved.", "Coordinates of k are in the reciprocal axes of the conventional cell.", "The remaining notes are on the crystal's structure and ground state.", "The gap in r²SCAN is typically 20 to 30% too narrow, by our tests."], "caution": "The crystal's structure or ground state is in some doubt; see the notes after the results.", "structure": {"cell": {"a": 4.622, "b": 5.033, "c": 10.605}, "sites": [["Ge", "4a", 0.1152, 0.0017, 0.4859], ["Ge", "4a", 0.2163, 0.7164, 0.7533], ["O", "4a", 0.013, 0.5307, 0.1889], ["O", "4a", 0.2127, 0.6589, 0.9364]], "relaxed_in": "r²SCAN", "starting_structure": "a calculated one from the Alexandria database"}, "values": {"r²SCAN_gap_without_the_coupling_eV": 1.2, "r²SCAN_gap_with_the_coupling_eV": 1.2, "valence_top_at": "near k = (0, 0.05, 0)", "conduction_bottom_at": "Γ", "valence_spin_splitting_meV": 2, "conduction_spin_splitting_meV": 0, "conduction_spin_splitting_coefficient_α_eV_Å": "under 0.05"}, "ground_state": {"method": "r²SCAN", "program": "dft", "energy_above_hull_meV_per_atom": 190, "magnetic_order": "none"}, "notes_on_the_results": {"notes": ["Without the coupling, neither edge is a threefold level that lies clear of the other bands, so no split-off energy is given.", "Spins at the valence edge: the band's two branches lie 2.2 meV apart. The edge lies 0.065 Å⁻¹ from Γ, where time reversal makes them meet, and 35 meV higher than the band there. That is more than the splitting, so the edge has been moved by something else, and no linear coefficient describes it. Close to Γ the band's branches part by 2αk, with α of 0.10 eV Å along [0 1 0] and next to nothing across it, which doesn't count as the edge's.", "Spins at the conduction edge: the band's two branches lie within 1 meV of each other. Near Γ they have no splitting that is linear in k, or one with a coefficient under 0.05 eV Å. The fit gives about 0.045, which is too small to be resolved here.", "The remaining notes are on the crystal's structure and ground state.", "Another structure of this formula, one built by analogy with a form of PbO, in space group Pca2_1, whose strongest bonds, judged by their lengths, form layers, lies 47 meV per atom below the crystal."]}, "run_times": {"this_property": ["r²SCAN+SOC single point with band energies (16 atoms, 48 k-points, with a search for the band edges over many further k-points): 72 s on 16 vCPUs (AMD EPYC)."]}}